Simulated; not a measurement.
{"formula": "K2CeO3", "space_group": "C2/m", "property": "relaxed structure and formation energy", "method": {"name": "r²SCAN", "program": "dft", "known_error": "On oxides and halides in our tests, it missed measured formation enthalpies by 0.07 eV per atom and volumes by 1% on average. Its competing phases and elements may have used any of our builds. Put on one zero, their energies agreed within 0.13 meV per atom in nine of ten, but about one magnetic run in fifty ended in another state."}, "notes": ["A learned potential took the relaxation's first steps, and DFT finished it. No distortion of lower symmetry was looked for, except any that an order of spins or orbitals brings, so the crystal may be unstable against one.", "The hull is built from a list of measured and predicted phases of these elements, in the same method. Most of those were relaxed by a learned potential and then loosely by DFT, which in a few left the potential's cell as it was.", "A label such as K1 counts that element's sites, in the structure's order.", "The formation energy is relative to bcc K, fcc Ce and O₂ molecules.", "The gap in r²SCAN is typically 20 to 30% too narrow, by our tests."], "caution": "Some of these results are doubtful; see the notes after them.", "structure": {"cell": {"a": 6.267, "b": 10.814, "c": 6.565, "beta": 109}, "sites": [["K", "2a", 0, 0, 0], ["K", "2d", 0, 0.5, 0.5], ["K", "4g", 0, 0.344, 0], ["Ce", "4h", 0, 0.1673, 0.5], ["O", "4i", 0.1818, 0, 0.6942], ["O", "8j", 0.2397, 0.1931, 0.3047]], "relaxed_in": "r²SCAN", "before_relaxation": {"source": "a calculated one, made by putting other elements into a structure from the Materials Project or the Crystallography Open Database and relaxing it with the learned potential PET-OMat", "space_group": "C2/m", "cell": {"a": 6.321, "b": 10.915, "c": 6.642, "beta": 108.95}, "sites": [["K", "2a", 0, 0, 0], ["K", "2d", 0, 0.5, 0.5], ["K", "4g", 0, 0.3419, 0], ["Ce", "4h", 0, 0.1672, 0.5], ["O", "4i", 0.1796, 0, 0.6935], ["O", "8j", 0.2395, 0.1939, 0.3066]]}}, "values": {"formation_energy_eV_per_atom": -2.642, "energy_above_hull_meV_per_atom": 0, "cohesive_energy_eV_per_atom": 5.01, "band_gap_eV": 2.62, "gap_is_direct": false, "least_direct_gap_eV": 2.63, "density_g_per_cm3": 4.21, "volume_Å3_per_atom": 17.53, "magnetic_order": "none", "dimensions_of_bonding": 3, "is_polar": false, "nearest_neighbours_Å": {"Ce–O": 2.28, "K–O": 2.61}, "neighbours": {"K1": "6 O (2 at 2.61 and 4 at 2.94 Å, the nearest two 180° apart) [KO₆ octahedron, uneven bonds, angles 74 to 106°]", "K2": "6 O (2 at 2.69 and 4 at 2.70 Å) [KO₆ octahedron, angles 78 to 102°]", "K3": "6 O (2 at 2.64, 2 at 2.87 and 2 at 2.99 Å) [KO₆ octahedron, uneven bonds, angles 73 to 108°]", "Ce": "6 O (2 at 2.28 and 4 at 2.29 Å) [CeO₆ octahedron, angles 76 to 97°]", "O1": "2 Ce at 2.29 Å (104° apart) and 4 K (1 at 2.61, 1 at 2.69 and 2 at 2.87 Å)", "O2": "2 Ce at 2.28 and 2.29 Å (104° apart) and 4 K at 2.64 to 2.99 Å"}, "shortest_distances_of_other_pairs_Å": {"K–K": 3.37, "K–Ce": 3.6, "Ce–Ce": 3.61}, "lowest_mixture_of_other_formulas": [{"formula": "K4CeO4", "space_group": "C2/m", "share_of_atoms": 0.75, "formation_energy_eV_per_atom": -2.121, "structure_is_from": "Alexandria"}, {"formula": "CeO2", "space_group": "Fm-3m", "share_of_atoms": 0.25, "formation_energy_eV_per_atom": -3.718, "structure_is_from": "the Materials Project"}], "energy_above_that_mixture_meV_per_atom": -122}, "notes_on_the_results": {"notes": ["Through its 6 O, Ce shares edges with 3 Ce. That count leaves out K.", "Another structure of this formula, one built by analogy with a form of K₂ThO₃, in space group C2/c, is level with the crystal, and has nearly the same volume.", "The relaxed crystal is itself among the listed phases, one built by analogy with a form of Rb₂CeO₃.", "No moments survive from a start with parallel spins.", "The band gap is indirect, from Γ to the zone-boundary point k = (0, 0, 0.5). The least direct gap lies at Γ. Here k is in the reciprocal axes of the conventional cell."]}, "run_times": {"relaxation_and_ground_state": ["The learned potential PET-MAD, first guess at the structure, which DFT may not use (12 atoms): 11 s on 4 vCPUs (AMD EPYC).", "r²SCAN single point, 2 runs (12 atoms): 16 s (192 k-points) and 25 s (45 k-points, spin-polarised) on 4 vCPUs.", "r²SCAN relaxation (12 atoms, 45 k-points, 5 steps): 9 s on 16 vCPUs (Intel Xeon).", "r²SCAN single point with band energies, 2 runs (12 atoms, 45 k-points): 17 s (bands at 85 k-points) and 18 s (bands at 10 k-points) on 4 vCPUs (Intel Xeon).", "Together these used 8.2 vCPU-minutes."]}}